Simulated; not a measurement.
{"film": "Ir", "face": "Ir(211)", "precursor": "IrF6", "co_reactants": ["H2O"], "about": "A calculated cycle of thermal atomic layer deposition (ALD), in growth on one face of the film itself, so it says nothing of nucleation on another material. Its values are calculated, and use a measurement only where they say so. The precursor and the process may never have been tried, and volatility wasn't calculated. * marks an adsorbed species, (g) a gas and (s) a solid. Formulas show which atoms are joined, and no multiple bonds.", "caveat": "In rev-vdW-DF2's tests of this slab with Cl, CO and an adatom, a finer k-mesh than the energies' moved an energy of adsorption by up to 0.008 eV (0.4%), a wider cell (where the site was the same) by 0.009 eV (0.5%), and more held layers by 0.02 eV (1.2%), where the percentages are of those energies' mean size.", "series": ["Thermal ALD on Ir(211) with H2O, in which the metal's precursor changes", "Thermal ALD on Ir(211) from IrF6, in which the co-reactant changes", "Thermal ALD from IrF6 and H2O, in which the film or its face changes"], "conditions": "IrF6 at 10 Pa for 2 s, then H2O at 100 Pa for 10 s, each followed by 5 s in vacuum.", "method": {"slab": "The slab was cut from the crystal at rev-vdW-DF2's lattice (a = 3.859 Å), and is 8.5 Å thick, with its lowest 50% of atoms held. It has (111) terraces three atoms wide, between (100) steps.", "dft": "Plane-wave PAW DFT in our DFT code. Each adsorbed fragment and each step was calculated alone on a slab about 11 to 14 Å wide. Learned potentials proposed poses and paths, and rev-vdW-DF2 gave the structures and the adsorbates' harmonic vibrations. r²SCAN+rVV10, optB88-vdW and RPBE are single points on those. optB88-vdW is close kin to rev-vdW-DF2, so their agreement shows little. RPBE has no dispersion, and can leave a molecule unbound on those structures, which acts as a false barrier to its landing, so its kinetics means little for bulky precursors.", "network": "The steps were listed by rule: the loss of each ligand, the scissions of small fragments, chosen transfers of H and of ligands, and the ways to volatile products. A step outside that list may be faster. A metal complex or silane that any of our cycles doses is taken only in the pose in which it lands, even where a step makes it on the face. Some have a form that is lower by 0.2 to about 2 eV, so such a step can be far too slow.", "rates": "Harmonic transition-state theory, on the adsorbates' own modes less a saddle's lowest, with those under 50 cm⁻¹ raised to that, and ideal gases with their full entropy. There's no tunnelling, and equivalent paths count once. Diffusion and a molecule's landing in its adsorbed state are assumed to have no barrier. An atom joins or leaves a solid, with no barrier, as a bare adatom. On a flat face a lone one usually lies well above the solid, so the last ligand may leave more easily at a real step or island. A metal atom can also do so with one of the face's O, as at a kink, and in a further run with one halogen. Either can give etching, which may or may not be real. Where DFT's layers of a compound film's own elements, or of Al or Zn, gather into islands, atoms also pass straight between those and the solids, which can speed etching as well as growth, though a step's values are a lone adatom's. Other atoms first have to leave theirs.", "simulation": "Our own mean-field rate equations, with 15 sites a nm² and nothing fitted to measurements, ran from the clean face for up to 100 cycles. Residues can go on building up for thousands, so even a growth that isn't marked as still changing may later fall, or stop. By-products never return, one with a metal, Si or B but no C or H leaves no faster than its vapour pressure in that functional allows (where it isn't also a reactant, and the calculated solids and 100 Pa of O2 can make it up; RPBE's is often many powers of ten above the others', and can give false etching), and the face keeps its structure. In a cycle, residues stay on top and block the face, and a solid that their chemical potentials favour is only noted. The precursor was also run by itself, on the steps that all its cycles on this face share, and once more with its metal's carbides, nitrides, oxides and phosphides free to grow and one atomic layer of the film within reach. Any carbon of its own can also become graphite, with no barrier, in a third such run, and in no other. In those three its own O, and its N except on a nitride, are crowded as its other fragments are. No other solid has a surface of its own, so the model can miss the growth of an oxide that ends a real window. The cycles ended sooner only where they repeated exactly, or were very slow to integrate. Any others are marked as still changing if their deposit varied by over 5% plus 0.005 atoms a nm² in the last 30, unless they swing. A swing's mean can depend on the time steps. Bare foreign adatoms that are under 1e-20 a site name no solid, unless the face also holds islands of them, or bare carbon chains.", "crowding": "A fragment's binding weakens as in DFT's layers of it, or of one with the same two or more atoms other than H, and steeply beyond the densest, which a small cell can make too sharp for a large ligand. Any other, and NH3, is raised by the layer's spreading pressure times its van der Waals footprint, and if it's volatile by at most its binding. Any attraction in DFT's layers is left out, unless single atoms gather into islands. A gas with a calculated vapour pressure counts as volatile above 1e-4 Pa, a sharp switch that can itself start or stop the growth. Only this cycle's own layers lend their curves, so another cycle on this face may crowd the same fragment differently. A molecule that may lie on top of the layer takes almost no room, so one that evaporates slowly can pile up past a layer. A metal complex's saddle is raised as its reactants are, and any other by the mean of its two sides. There are no hydrogen bonds between unlike species, so NH3 and H2O are hindered too much. In 5678 of our rev-vdW-DF2 calculations of a fragment or a saddle in a layer of another, made after this rule was chosen, the mean rise was 0.52 eV, and 0.80 eV by this rule, whose mean error was 0.50 eV (77% of the rises' mean size). 40% of those layers were of O, CO, Cl or F, and 75% on pure metals. A full layer can jam, since a step's products need their whole size in it, which can give a false lack of growth. Growth can be very sensitive to those sizes: making one residue 7% smaller cut one cycle's a hundredfold, and giving fragments that differ only in H their own sizes, in place of one, moved some onsets by over 200 K, in several functionals alike. The model also assumes that H crowds only H, that bare metal atoms crowd only each other, that a co-reactant's own O, N, halogen, Si, B, Al or Zn species crowd only each other (but for O beside a halide or oxide precursor), and that all the rest crowd each other. In DFT's layers those groups do crowd each other. The assumption stands in for a real layer's defects and for reactions on top of it, so the groups' amounts can add up to more than a real face holds. One further run has a single group."}, "checks_against_measurements": ["This model missed our pass mark against published processes (70% of each outcome right, and temperatures within 50 K, better than guessing their median and 75% in order). So did an earlier version, whose cases guided its changes. It ran at its own doses, on flat faces, and is fitted to no case, but wasn't built blind to any. Growth counted, self-limited or not, at any temperature that the paper tried, unless one foreign solid stayed favoured. The figures are rev-vdW-DF2's. Its new cases are too few for a pass. Of 6 processes that grew the metal, it grew it in 3, but all of those are just old cases with one more dose. In 6 that grew an oxide or a nitride, it grew no metal, but nothing else either. For 7 precursors, its temperatures of decomposition were a mean 219 K from the published ones (42% of the absolute temperature; +162 K with its sign), or 120 K (23%; +40 K) if their carbon can become graphite, against 85 K for guessing their median. Many of the published ones are only upper bounds, and one is disputed. On the old cases, which are no test of the changes, it grew the metal in 19 of the 24 that did (RPBE in 4, and rev-vdW-DF2 in 2 if every adsorbate crowds every other), and wrongly in 3 of the 11 that didn't. It was off by 78 K (16%; +58 K) in 18 lowest reported temperatures of growth, against 47 K for guessing, and by 267 K (50%; +255 K) in 8 of decomposition, or 126 K (24%; +37 K) with graphite, against 86 K. Temperatures outside 50 to 650 °C count as those ends, and without graphite 9 of the 15 precursors didn't decompose below 650 °C. Most of the processes that grew the metal burn the ligands of Ru, Rh or Ir, and none confirms the model's growth from a chloride, or of a silicide or an aluminide.", "Against the tabulated enthalpies of 26 whole reactions of 12 precursors (halides, carbonyls and RuO₄), for each molecule of precursor, the mean absolute error was 1.57 eV (47% of the mean size) in rev-vdW-DF2, 1.59 (47%) in r²SCAN+rVV10, 1.94 (57%) in optB88-vdW and 1.76 (52%) in RPBE. Every one was too far uphill in every method, so the methods' spread doesn't show this error. VASP repeated three of them in all but RPBE, and was a further 0.05 to 0.36 eV uphill (2% to 13% of the error). In rev-vdW-DF2, 93 differences between them of over 0.3 eV (5.1 on average) were 15% off, and 95% had the right sign. So rev-vdW-DF2 missed our pass mark (0.5 eV and 15%). For 3 that burn two precursors' ligands, the mean absolute error was 5.53 eV (8.9% of the mean size) in rev-vdW-DF2, 4.46 (7.1%) in r²SCAN+rVV10, 5.67 (9.1%) in optB88-vdW and 4.88 (7.8%) in RPBE. So rev-vdW-DF2 missed our pass mark (the same).", "Against 15 barriers of small molecules on Ru, Rh, Ir and NiAl, derived from measurements (three are those of functionals that match molecular beams, one of them RPBE), the mean absolute error was 0.41 eV (46% of the mean size) in rev-vdW-DF2, 0.50 (55%) in r²SCAN+rVV10, 0.35 (39%) in optB88-vdW and 0.16 (18%) in RPBE. On average rev-vdW-DF2 put the 7 from the gas 0.56 eV (77%) too low, the 5 splittings on the surface 0.29 eV (31%) too low and the 3 recombinations 0.28 eV (22%) too high. In rev-vdW-DF2, 29 differences between them of over 0.2 eV (0.87 on average) were 58% off, and 86% had the right sign. So rev-vdW-DF2 missed our pass mark (0.2 eV and 25%, with differences under 50% off and 85% right in sign). RPBE met it. Trends between faces are barely tested. No measured case had a halogen, a precursor or a large ligand, or was on Mo or a silicide.", "Against 9 binding energies of H, O and small molecules on Ru, Rh and Ir, derived from measurements, the mean absolute error was 0.33 eV (29% of the mean size) in rev-vdW-DF2, 0.49 (43%) in r²SCAN+rVV10, 0.33 (29%) in optB88-vdW and 0.29 (25%) in RPBE. In rev-vdW-DF2, all of them were too strong. RPBE's error is mostly that of NH₃ and two alkanes, which it binds too weakly or not at all. In rev-vdW-DF2, 7 differences between them of over 0.2 eV (0.61 on average) were 25% off, and 100% had the right sign. So rev-vdW-DF2 missed our pass mark (0.2 eV and 25%, with differences under 50% off and 85% right in sign). Trends between faces are barely tested. No measured case had a halogen, a precursor or a large ligand, or was on Mo or a compound."], "this_network": {"fragments": 16, "steps": {"with a saddle": 13, "with no saddle on their lowest proposed path": 3, "with an estimated top": 1, "dropped, since a fragment of theirs falls apart by itself": 1}, "layers": 4}, "how_steps_are_given": "Each functional's list is the reaction energy and the barrier (electronic, in eV), and log10 of the rate constant per second at 200, 300 and 400 °C. All are for the bare face, and count from reactants that lie apart, so crowding changes them. A rate is the constant times each reactant's coverage, and a landing's is for one site at its dose's pressure. The bonds and the prefactor are rev-vdW-DF2's, and the prefactor goes with the electronic barrier at 300 °C. The lists of fastest steps rank only scissions, chosen transfers and desorption, and not additions or most other reverse steps, which may be faster.", "cycle": {"simulation": "rev-vdW-DF2's at 400 °C", "outcome": "etching", "route": "A closed route for one unit of film, which doesn't run at any useful rate. It's pieced together from the commonest steps in any of that simulation's cycles, with a preference for taking up a co-reactant and for ordinary by-products.", "net": {"reaction": "IrF6(g) + 3 H2O(g) → Ir(s) + 3/2 O2(g) + 6 HF(g)", "electronic energy, and free energy at 200, 300 and 400 °C with each gas at 1 bar, in eV": {"rev-vdW-DF2": [1.29, -1.23, -1.71, -2.2], "r²SCAN+rVV10": [1.55, -0.97, -1.45, -1.93], "optB88-vdW": [1.56, -0.95, -1.43, -1.92], "RPBE": [1.12, -1.4, -1.88, -2.36]}, "agreement": "The functionals agree on the sign at 300 °C, where they differ by up to 0.45 eV, or 28% of its mean size.", "by_other_methods": {"about": "Enthalpy at 298 K, partly from measurement. The gases and the solid's free atoms are in each method, in Gaussians, with rev-vdW-DF2's vibrations. The atoms condense by their elements' measured enthalpies of sublimation (CRC Handbook, 2000), and a compound forms from its elements in rev-vdW-DF2. It has no spin–orbit coupling, whose lowering of a heavy atom would put deposition further downhill. No rate or simulation uses it. Against the tabulated enthalpies of 12 reductions of gaseous halides and oxides by H₂, the mean absolute error was 0.46 eV (20% of the mean size) in ωB97M-V, 0.55 (23%) in ωB97M(2) and 0.35 (15%) in CCSD(T). So ωB97M-V missed our pass mark (0.5 eV and 15%). On the 26 reactions by which the slabs' methods were checked, the mean absolute error was 0.72 eV (21% of the mean size) in ωB97M-V, 0.85 (25%) in ωB97M(2) and 0.32 (9.4%) in CCSD(T). On the 3 that burn ligands, the mean absolute error was 1.68 eV (2.7% of the mean size) in ωB97M-V, 1.68 (2.7%) in ωB97M(2) and 0.32 (2.1%) in CCSD(T) (on the 1 that gave a value). No scored case had Rh or Ir.", "enthalpy_at_25_°C_eV": {"CCSD(T)": -0.34, "ωB97M-V": -0.05, "ωB97M(2)": 0.32}}}, "doses": [{"dose": "IrF6", "sum": "IrF6(g) + 3 O* → Ir(s) + 3/2 O2(g) + 6 F*", "steps": [{"step": "IrF6(g) → IrF6*", "rev-vdW-DF2": [-2.92, 0.0, 3.7, 3.6, 3.6], "r²SCAN+rVV10": [-3.47, 0.0, 3.7, 3.6, 3.6], "optB88-vdW": [-3.07, 0.0, 3.7, 3.6, 3.6], "RPBE": [-1.76, 0.0, 3.7, 3.6, 3.6]}, {"step": "IrF6* → IrF5* + F*", "rev-vdW-DF2": [-1.56, 0.0, 12.4, 12.4, 12.4], "r²SCAN+rVV10": [-1.84, 0.0, 12.8, 12.7, 12.7], "optB88-vdW": [-1.53, 0.0, 12.5, 12.4, 12.4], "RPBE": [-1.09, 0.03, 12.0, 12.1, 12.1], "bonds_at_the_saddle": "Ir–F 2.19 Å", "log10_prefactor": 12.4}, {"step": "IrF5* → IrF4* + F*", "rev-vdW-DF2": [-0.74, 0.13, 11.6, 11.8, 12.0], "r²SCAN+rVV10": [-0.54, 0.23, 10.6, 11.0, 11.3], "optB88-vdW": [-0.77, 0.13, 11.7, 11.9, 12.1], "RPBE": [-1.2, 0.16, 11.3, 11.6, 11.8], "bonds_at_the_saddle": "Ir–F 2.46 Å", "log10_prefactor": 13.0}, {"step": "IrF4* → IrF3* + F*", "note": "Its lowest proposed path had no saddle. Any further barrier is the height of a pose on that path over the lowest one.", "rev-vdW-DF2": [-0.87, 0.0, 13.0, 13.1, 13.1], "r²SCAN+rVV10": [-1.01, 0.0, 13.0, 13.1, 13.1], "optB88-vdW": [-0.76, 0.0, 13.0, 13.1, 13.1], "RPBE": [-0.46, 0.07, 11.7, 11.8, 11.9], "log10_prefactor": 13.1}, {"step": "IrF3* → IrF2* + F*", "note": "Its lowest proposed path had no saddle. Any further barrier is the height of a pose on that path over the lowest one.", "rev-vdW-DF2": [-1.14, 0.0, 13.0, 13.1, 13.1], "r²SCAN+rVV10": [-1.22, 0.0, 13.0, 13.1, 13.1], "optB88-vdW": [-1.09, 0.0, 13.0, 13.1, 13.1], "RPBE": [-1.24, 0.0, 13.0, 13.1, 13.1], "log10_prefactor": 13.1}, {"step": "IrF2* → IrF* + F*", "note": "Its lowest proposed path had no saddle. Any further barrier is the height of a pose on that path over the lowest one.", "rev-vdW-DF2": [-0.81, 0.06, 12.8, 13.0, 13.1], "r²SCAN+rVV10": [-0.77, 0.19, 11.4, 11.8, 12.1], "optB88-vdW": [-0.79, 0.05, 12.9, 13.1, 13.1], "RPBE": [-0.89, 0.0, 13.0, 13.1, 13.1], "log10_prefactor": 13.5}, {"step": "IrF* → Ir* + F*", "rev-vdW-DF2": [0.41, 0.82, 3.8, 5.3, 6.3], "r²SCAN+rVV10": [0.34, 0.81, 3.9, 5.4, 6.4], "optB88-vdW": [0.38, 0.8, 4.0, 5.5, 6.5], "RPBE": [0.52, 0.88, 3.1, 4.8, 5.9], "bonds_at_the_saddle": "Ir–F 2.77 Å", "log10_prefactor": 12.5}, {"step": "2 O* → O2*", "times": "3/2", "rev-vdW-DF2": [2.69, 2.7, -15.5, -10.4, -6.9], "r²SCAN+rVV10": [2.9, 2.94, -18.0, -12.5, -8.7], "optB88-vdW": [2.71, 2.71, -15.6, -10.5, -6.9], "RPBE": [2.59, 2.6, -14.4, -9.5, -6.1], "bonds_at_the_saddle": "O–O 1.54 Å", "log10_prefactor": 13.3}, {"step": "O2* → O2(g)", "times": "3/2", "rev-vdW-DF2": [2.56, 2.56, -10.3, -5.6, -2.4], "r²SCAN+rVV10": [2.52, 2.52, -9.8, -5.3, -2.1], "optB88-vdW": [2.58, 2.58, -10.4, -5.7, -2.5], "RPBE": [1.97, 1.97, -4.0, -0.4, 2.0], "log10_prefactor": 16.9}, {"step": "Ir* → Ir(s)", "reaction_energy_eV": {"rev-vdW-DF2": -0.52, "r²SCAN+rVV10": -0.51, "optB88-vdW": -0.49, "RPBE": -0.47}}]}, {"dose": "H2O", "sum": "3 H2O(g) + 6 F* → 6 HF(g) + 3 O*", "steps": [{"step": "H2O(g) → H2O*", "times": "3", "rev-vdW-DF2": [-0.72, 0.0, 5.3, 5.2, 5.2], "r²SCAN+rVV10": [-0.9, 0.0, 5.3, 5.2, 5.2], "optB88-vdW": [-0.71, 0.0, 5.3, 5.2, 5.2], "RPBE": [-0.29, 0.0, 5.3, 5.2, 5.2]}, {"step": "H2O* + O* → 2 OH*", "times": "3", "rev-vdW-DF2": [-0.44, 0.33, 9.3, 9.7, 10.0], "r²SCAN+rVV10": [-0.52, 0.4, 8.5, 9.1, 9.4], "optB88-vdW": [-0.45, 0.33, 9.2, 9.6, 9.9], "RPBE": [-0.38, 0.28, 9.8, 10.1, 10.3], "bonds_at_the_saddle": "O–H 1.16 Å, H–O 1.27 Å", "log10_prefactor": 12.6}, {"step": "OH* + F* → HF* + O*", "times": "6", "rev-vdW-DF2": [0.56, 0.6, 6.8, 7.8, 8.4], "r²SCAN+rVV10": [0.73, 0.74, 5.3, 6.5, 7.4], "optB88-vdW": [0.58, 0.62, 6.6, 7.6, 8.3], "RPBE": [0.45, 0.65, 6.3, 7.4, 8.1], "bonds_at_the_saddle": "F–H 1.09 Å, H–O 1.32 Å", "log10_prefactor": 13.1}, {"step": "HF* → HF(g)", "times": "6", "rev-vdW-DF2": [0.28, 0.28, 11.3, 11.7, 12.0], "r²SCAN+rVV10": [0.39, 0.39, 10.1, 10.7, 11.1], "optB88-vdW": [0.29, 0.29, 11.2, 11.6, 11.9], "RPBE": [0.02, 0.02, 13.0, 13.1, 13.1], "log10_prefactor": 14.2}]}]}, "competing_reactions": {"fastest_steps_of_each_reactant_and_ligand": {"IrF6*": [{"step": "IrF6* → IrF5* + F*", "values": "as above"}, {"step": "IrF6* + H* → IrF5* + HF*", "note": "Its top isn't a converged saddle, but is held where a learned potential's was.", "rev-vdW-DF2": [-0.71, 4.1, 5.9, 7.3], "r²SCAN+rVV10": [-0.79, 1.19, 2.8, 4.8, 6.3], "optB88-vdW": [-0.68, 1.09, 3.8, 5.7, 7.1], "RPBE": [-0.37, 1.34, 1.1, 3.5, 5.1], "log10_prefactor": 15.3}, {"step": "IrF6* → IrF6(g)", "rev-vdW-DF2": [2.92, 2.92, -14.2, -8.9, -5.2], "r²SCAN+rVV10": [3.47, 3.47, -20.0, -13.7, -9.3], "optB88-vdW": [3.07, 3.07, -15.7, -10.2, -6.3], "RPBE": [1.76, 1.76, -1.8, 1.3, 3.5], "log10_prefactor": 16.8}], "H2O*": [{"step": "H2O* + O* → 2 OH*", "values": "as above"}, {"step": "H2O* → H2O(g)", "rev-vdW-DF2": [0.72, 0.72, 7.8, 9.0, 9.7], "r²SCAN+rVV10": [0.9, 0.9, 5.9, 7.4, 8.4], "optB88-vdW": [0.71, 0.71, 8.0, 9.1, 9.8], "RPBE": [0.29, 0.29, 12.4, 12.8, 13.0], "log10_prefactor": 15.3}, {"step": "H2O* + F* → HF* + OH*", "rev-vdW-DF2": [0.12, 0.29, 8.4, 8.8, 9.1], "r²SCAN+rVV10": [0.2, 0.33, 8.0, 8.4, 8.8], "optB88-vdW": [0.13, 0.28, 8.4, 8.8, 9.1], "RPBE": [0.07, 0.39, 7.3, 7.9, 8.3], "bonds_at_the_saddle": "O–H 1.08 Å, H–F 1.33 Å", "log10_prefactor": 11.3}]}, "the_precursor_alone": {"about": "One dose and purge of the precursor on the clean face at 400 °C, in rev-vdW-DF2's simulation.", "gases_given_off_less_taken_up_per_nm2": {"IrF4(g)": 55000, "IrF6(g)": -37000, "IrF5(g)": 0.52}, "left_on_each_nm2": {"F*": 6.5, "IrF*": 1.5, "IrF2*": 0.18}, "doubt": "For its gases to leave at 400 °C, the model's crowding has to weaken their binding: IrF5's by at least 1.7 eV. On a real face they may stay, or react in another way.", "one_of_its_routes": "1/2 Ir(s) + IrF6(g) → 3/2 IrF4(g)", "steps": [{"step": "IrF6(g) → IrF6*", "values": "as above"}, {"step": "IrF6* → IrF5* + F*", "values": "as above"}, {"step": "IrF5* → IrF4* + F*", "values": "as above"}, {"step": "IrF4* → IrF4(g)", "times": "3/2", "rev-vdW-DF2": [3.29, 3.29, -17.4, -11.4, -7.3], "r²SCAN+rVV10": [3.53, 3.53, -19.9, -13.5, -9.0], "optB88-vdW": [3.38, 3.38, -18.3, -12.2, -7.9], "RPBE": [2.24, 2.24, -6.2, -2.2, 0.6], "log10_prefactor": 17.6}, {"step": "Ir(s) → Ir*", "times": "1/2", "reaction_energy_eV": {"rev-vdW-DF2": 0.52, "r²SCAN+rVV10": 0.51, "optB88-vdW": 0.49, "RPBE": 0.47}}, {"step": "Ir* + F* → IrF*", "times": "1/2", "rev-vdW-DF2": [-0.41, 0.42, 8.4, 9.2, 9.7], "r²SCAN+rVV10": [-0.34, 0.47, 7.8, 8.7, 9.3], "optB88-vdW": [-0.38, 0.41, 8.4, 9.2, 9.7], "RPBE": [-0.52, 0.36, 8.9, 9.6, 10.1], "bonds_at_the_saddle": "Ir–F 2.77 Å", "log10_prefactor": 12.8}, {"step": "IrF* + F* → IrF2*", "times": "1/2", "note": "Its lowest proposed path had no saddle. Any further barrier is the height of a pose on that path over the lowest one.", "rev-vdW-DF2": [0.81, 0.87, 3.9, 5.6, 6.8], "r²SCAN+rVV10": [0.77, 0.97, 2.9, 4.8, 6.1], "optB88-vdW": [0.79, 0.84, 4.2, 5.8, 6.9], "RPBE": [0.89, 0.89, 3.3, 5.0, 6.3], "log10_prefactor": 13.3}, {"step": "IrF2* + F* → IrF3*", "times": "1/2", "note": "Its lowest proposed path had no saddle. Any further barrier is the height of a pose on that path over the lowest one.", "rev-vdW-DF2": [1.14, 1.14, 0.5, 2.7, 4.3], "r²SCAN+rVV10": [1.22, 1.22, -0.4, 2.0, 3.6], "optB88-vdW": [1.09, 1.09, 1.1, 3.2, 4.7], "RPBE": [1.24, 1.24, -0.6, 1.8, 3.5], "log10_prefactor": 12.7}, {"step": "IrF3* + F* → IrF4*", "times": "1/2", "note": "Its lowest proposed path had no saddle. Any further barrier is the height of a pose on that path over the lowest one.", "rev-vdW-DF2": [0.87, 0.87, 3.6, 5.3, 6.5], "r²SCAN+rVV10": [1.01, 1.01, 2.0, 4.0, 5.4], "optB88-vdW": [0.76, 0.76, 4.7, 6.2, 7.3], "RPBE": [0.46, 0.53, 6.6, 7.6, 8.3], "log10_prefactor": 12.9}]}, "by_thermodynamics": {"about": "Each reactant's most favourable overall reaction by itself or with the film, whatever its rate, among the calculated solids and this network's gases, by rev-vdW-DF2's free energy at 300 °C.", "IrF6": "none", "H2O": "none"}, "decomposition_in_the_gas": {"method": "Single points in Gaussian bases in our DFT code, on PBE0-D3(BJ) structures, for the single steps that a search with the learned potential OrbMol-v2 found likeliest. Saddles have transition-state theory's rates, and bonds that break without one a ceiling, from rejoining at every collision. The rates are for 10 Pa of the vapour in 100 Pa of N2, and are forward ones alone, so less is lost where the products rejoin. Surfaces, chains and routes of several steps aren't counted, and can be far faster. Against 5 measured rates of silanes' and aluminium alkyls' eliminations at high pressure, the rates were off by a mean factor of 18.1 in ωB97M-V, 19.8 in PBE0-D3(BJ) and 86.0 in r²SCAN-D4. As free-energy barriers, in ωB97M-V, 8 differences between them of over 0.2 eV (0.68 on average) were 29% off, and 100% had the right sign. So ωB97M-V missed our pass mark (tenfold, with differences under 50% off and 85% right in sign). No transition metal's rate was checked, nor the slowing at low pressure. These rates aren't in the simulation.", "IrF6": {"fastest_at_400_°C": "IrF6 → IrF5 + F", "log10 of a ceiling on the calculated channels' forward rate per second at 200, 300 and 400 °C": {"ωB97M-V": [-12.5, -7.4, -4.0], "PBE0-D3(BJ)": [-14.9, -9.2, -5.4], "r²SCAN-D4": [-21.1, -14.2, -9.4], "ωB97M(2)": [-13.8, -8.3, -4.7], "CCSD(T)": [-13.4, -8.0, -4.5]}}, "H2O": {"fastest_at_400_°C": "H2O → OH + H", "log10 of a ceiling on the calculated channels' forward rate per second at 200, 300 and 400 °C": {"ωB97M-V": [-45.4, -36.0, -29.4], "PBE0-D3(BJ)": [-44.1, -35.0, -28.5], "r²SCAN-D4": [-44.1, -34.9, -28.5], "ωB97M(2)": [-45.7, -36.3, -29.6], "CCSD(T)": [-45.7, -36.3, -29.6]}}}}, "simulated_growth": {"about": "Simulated every 25 °C. Growth is the metal's atoms a nm² in the last cycle, and counts from 0.15. It's unlimited, as in chemical vapour deposition, if it's over 30 or if a dose of the precursor by itself still deposits over a quarter as much after 200 to 1,900 s of it, on the shared steps, which lack any traps or routes that this cycle's add. That deposit may then still be changing, by tenfold or more. What one reactant deposits otherwise is named at about that share, and etching is a net loss of the metal. Such rates assume an endless supply of gas. Self-limited growth needn't be saturated, since the cycle may clear the residues that stop a reactant by itself. A window is where growth is self-limited, the metal's share of the deposit is within 9 at.% of the film's, the precursor doesn't go on depositing with its residues, and no foreign solid is named. One is named only if it's favoured at the end of every dose (in unlimited growth, of the precursor's), among the elements and the incomplete set of compounds, nearly all binary, that were calculated. The face also has to hold over one atom a nm² of each of its foreign elements, even if only in whole ligands, so a solid may be favoured within a window too. Of several, the one that gains most for each of its atoms is named, though another may be more stable. All four functionals put every checked deposition from a halide, a carbonyl or RuO4 too far uphill, by about half of its enthalpy's mean size, so a lack of growth, or etching, may be false even where they agree.", "doubt": "In the model all sites are alike, and each fragment and top has the best place that was found, so on this face every site can act as the step's edge, and the terraces have no paths of their own. Near or below the simulated amounts of O*, DFT's layers rebuild the face or react, so their saturation is unsure, and a real face may go on reacting.", "rev-vdW-DF2": {"outcomes": {"50 to 175 °C": "no growth of Ir, with solid IrO2 favoured", "200 to 300 °C": "etching, with solid IrO2 favoured", "325 to 650 °C": "etching"}, "°C": [100, 150, 200, 250, 300, 350, 400], "Ir in a cycle": [0, 0, -0.29, -6.7, -2200, -7600, -18000], "Ir from the precursor alone": [0, 0, -47, -510, -2400, -7700, -18000], "at_175_°C_where_the_cycles_give_no_growth": {"left_on_each_nm2": {"O*": 15}, "most_limiting_step": "IrF* → Ir* + F*, in the dose and purge of IrF6. Its barrier on the bare face is 0.82 eV. Made ten times faster both ways, it raises the growth a few cycles later from 9.1e-05 to 0.00084, the most of 7 tried that pile up no residue. Over the last 20 of 200 more cycles the mean growth is 0.00084 with that haste, and 9.1e-05 without. It makes a bare adatom, which real growth may not need."}}, "r²SCAN+rVV10": {"outcomes": {"50 to 250 °C": "no growth of Ir, with solid IrO2 favoured", "275 °C": "etching, with solid IrO2 favoured", "300 to 650 °C": "etching"}, "°C": [100, 150, 200, 250, 300, 350, 400], "Ir in a cycle": [0, 0, 0, 0, -0.78, -0.91, -19], "Ir from the precursor alone": [0, 0, 0, 0, 0, -2.2, -36000], "at_250_°C_where_the_cycles_give_no_growth": {"left_on_each_nm2": {"O*": 14}, "most_limiting_step": "IrF* → Ir* + F*, in the dose and purge of IrF6. Its barrier on the bare face is 0.81 eV. Made ten times faster both ways, it raises the growth a few cycles later from 0.00034 to 0.0021, the most of 11 tried that pile up no residue. Over the last 20 of 200 more cycles the mean growth is 0.0021 with that haste, and 0.00034 without. It makes a bare adatom, which real growth may not need."}}, "optB88-vdW": {"outcomes": {"50 to 175 °C": "no growth of Ir, with solid IrO2 favoured", "200 to 300 °C": "etching, with solid IrO2 favoured", "325 to 650 °C": "etching"}, "°C": [100, 150, 200, 250, 300, 350, 400], "Ir in a cycle": [0, 0, -0.33, -4.8, -6400, -24000, -40000], "Ir from the precursor alone": [0, 0, -4.5, -1200, -9300, -25000, -40000], "at_175_°C_where_the_cycles_give_no_growth": {"left_on_each_nm2": {"O*": 15}}}, "RPBE": {"outcomes": {"50 °C": "etching", "75 to 125 °C": "etching, with solid IrO2 favoured", "150 to 650 °C": "etching"}, "°C": [100, 150, 200, 250, 300, 350, 400], "Ir in a cycle": [-0.87, -27, -440, -2400, -3600, -4200, -4400], "Ir from the precursor alone": [-450, -9000, -5400, -4700, -4500, -4500, -4400], "still_changing_in_the_last_cycle": "50 to 100 °C"}, "rev-vdW-DF2, if every adsorbate crowds every other": {"50 to 175 °C": "no growth of Ir, with solid IrO2 favoured", "200 to 300 °C": "etching, with solid IrO2 favoured", "325 to 650 °C": "etching"}, "rev-vdW-DF2, if a metal atom can join or leave the film with one halogen, as at a kink": {"50 to 125 °C": "no growth of Ir, with solid IrO2 favoured", "150 to 300 °C": "etching, with solid IrO2 favoured", "325 to 650 °C": "etching"}}, "one_simulated_cycle": {"about": "Cycle 3 of rev-vdW-DF2's simulation at 400 °C, on each nm². Only the largest amounts are given.", "doses": [{"dose": "IrF6", "gases_given_off_less_taken_up": {"IrF4(g)": 55000, "IrF6(g)": -37000, "O2(g)": 3.3, "IrF5(g)": 0.52}, "left_after_its_purge": {"F*": 6.3, "IrF*": 1.4, "O*": 0.23, "IrF2*": 0.17}}, {"dose": "H2O", "gases_given_off_less_taken_up": {"HF(g)": 8.1, "H2O(g)": -6.6, "H2(g)": 2.5}, "left_after_its_purge": {"O*": 6.8}}]}, "simulated_window_up_to_400_°C": {"rev-vdW-DF2": "none", "r²SCAN+rVV10": "none", "optB88-vdW": "none", "RPBE": "none", "agreement": "No functional has one.", "rev-vdW-DF2, if every adsorbate crowds every other": "none", "rev-vdW-DF2, if a metal atom can join or leave the film with one halogen, as at a kink": "none"}}